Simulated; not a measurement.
{"formula": "ZrTiAl", "space_group": "Cmcm", "property": "Bader charges", "method": {"name": "r²SCAN, with Bader's analysis of the density", "program": "our DFT code", "known_error": "In our tests on over 100 crystals, our DFT code's and VASP's mean charges of an element differed by 0.01 e in the median, and by about 0.3 e at most, in perchlorates, where our DFT code's match a calculation with all the electrons."}, "notes": ["A Bader charge is not an oxidation state: in a salt it's usually smaller, and in an alloy it also counts how the atoms share the space.", "Our own script averages the atoms' charges, and gives any maximum of the density on a bond between two like atoms of a non-metal or metalloid to those atoms.", "Electrons between the atoms, as in an electride, count as an atom's unless the density has a maximum there."], "caution": "The crystal's structure or ground state is in some doubt; see the notes after the results.", "structure": {"cell": {"a": 3.822, "b": 13.583, "c": 4.323}, "sites": [["Zr", "4c", 0, 0.0819, 0.25], ["Ti", "4c", 0, 0.7518, 0.25], ["Al", "4c", 0, 0.4018, 0.25]], "relaxed_in": "r²SCAN", "starting_structure": "a calculated one from the Alexandria database"}, "values": {"mean_charges_e": {"Zr": 0.6, "Ti": 0.6, "Al": -1.19}, "mean_basin_volumes_Å3": {"Zr": 18.9, "Ti": 14.6, "Al": 22.6}}, "ground_state": {"method": "r²SCAN", "program": "our DFT code", "energy_above_hull_meV_per_atom": 57, "magnetic_order": "antiferromagnetic"}, "notes_on_the_results": {"notes": ["The remaining notes are on the crystal's structure and ground state.", "Another structure of this formula, one from Alexandria in space group P6_3/mmc, lies 22 meV per atom below the crystal.", "DFT often gives a metal weak moments that the real one lacks, so this one's may not be real.", "In its magnetic order, a distortion shifts atoms by up to 0.01 Å, which is averaged out in the structure that is given."]}, "run_times": {"this_property": ["Our DFT code, r²SCAN single point with Bader charges (12 atoms, 480 k-points, spin-polarised): 63 s on 16 vCPUs (Intel Xeon)."]}}